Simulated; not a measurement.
{"formula": "Sc3Te2S2", "space_group": "C2/m", "property": "orbital make-up of the electronic states", "method": {"name": "r²SCAN, with Löwdin's projections of the states", "program": "our DFT code", "known_error": "In our tests on 61 crystals, our DFT code and VASP agreed within 0.05 eV on a centre and 1 point on a share nine times in ten, but another choice of orbitals often changes a share by 10 to 60% of itself, and typically moves a centre by 0.1 eV, or by 0.3 for an early metal's d and 0.7 for a metal's p."}, "notes": ["Our DFT code projects the states on free atoms' orbitals, made orthogonal by Löwdin's method, and our own script averages over energy, so counts and shares are approximate.", "A shell's centre is the mean energy of the middle 80% of its filled states, over all its element's atoms, and its marks are the means around their 10% and 90% points. Its count includes its share of the bonds, so a formally empty shell has one too.", "Energies are from the Fermi level, and states are counted down to −17 eV. A shell may have gaps between its marks, so its centre is a mean and needn't be a level. Weight in a distant band can pull a mark far out, and the centre too.", "Densities of states are of both spins, and are converged to about 5%, except beside narrow peaks and in dips. Those at the Fermi level are averaged over about 0.1 eV, so beside a steep edge they take in its tail.", "The rest of the states lies in shells that aren't named, such as most elements' outer s, or in no orbital, as between the atoms. Most metals' empty p shells aren't projected on, so their neighbours' counts and shares take in part of that weight.", "The d shell of Sc is wide enough to take in part of the neighbours' states, so its weight in the filled states and at the Fermi level can be too high.", "These states are calculated without spin–orbit coupling, which would split Te 5p."], "values": {"filled_shells": {"Sc 3d": {"electrons_per_atom": 1.8, "centre_eV": -3.46, "lower_mark_eV": null, "upper_mark_eV": -0.4}, "Te 5s": {"electrons_per_atom": 1.8, "centre_eV": -11.62, "lower_mark_eV": -12.1, "upper_mark_eV": -10.0}, "Te 5p": {"electrons_per_atom": 4.6, "centre_eV": -3.1, "lower_mark_eV": -5.0, "upper_mark_eV": -1.7}, "S 3p": {"electrons_per_atom": 4.8, "centre_eV": -4.82, "lower_mark_eV": -6.0, "upper_mark_eV": -3.3}}, "states_at_the_fermi_level_per_eV_per_atom": 0.3, "mean_states_per_eV_per_atom_in_ranges_from_the_fermi_level": {"−1.5 to 0 eV": 0.17, "−0.3 to 0 eV": 0.26, "0 to 0.3 eV": 0.36, "0 to 1.5 eV": 0.83}, "shares_at_the_fermi_level_percent": {"Sc 3d": 85, "Te 5p": 6, "S 3p": 3, "the rest": 6}, "states_at_the_fermi_level_per_eV_per_atom_of_its_element": {"Sc 3d": 0.59, "Te 5s": 0.001, "Te 5p": 0.059, "S 3p": 0.036}}, "structure": {"cell": {"a": 12.668, "b": 3.81, "c": 6.984, "beta": 98.27}, "sites": [["Sc", "2a", 0, 0, 0], ["Sc", "4i", 0.2413, 0, 0.7691], ["Te", "4i", 0.1199, 0, 0.3792], ["S", "4i", 0.3714, 0, 0.0984]], "relaxed_in": "r²SCAN", "starting_structure": "a calculated one from the Alexandria database"}, "ground_state": {"method": "r²SCAN", "program": "our DFT code", "energy_above_hull_meV_per_atom": 51, "magnetic_order": "none"}, "notes_on_the_results": {"notes": ["Part of Sc 3d lies far down, among the s bands, which pull its lower mark down to −8.9 eV, so that isn't given as a value.", "Within 1.5 eV of the Fermi level the density of states, per eV and atom and averaged over about 0.1 eV, is highest (1.92) at the upper end of that range. Within 1.5 eV of the Fermi level it is lowest (0.072) at −0.75 eV."]}, "run_times": {"this_property": ["Our DFT code, r²SCAN single point with density of states (7 atoms, 500 k-points, 3,240-point k-mesh for the density of states): 35 s on 16 vCPUs (AMD EPYC)."]}}